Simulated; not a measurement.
{"formula": "Ce2O2S", "space_group": "P-3m1", "property": "relaxed structure and formation energy", "method": {"name": "r²SCAN", "program": "dft", "known_error": "On oxides and halides in our tests, it missed measured formation enthalpies by 0.07 eV per atom and volumes by 1% on average."}, "notes": ["A learned potential took the relaxation's first steps, and DFT finished it. No distortion of lower symmetry was looked for, except any that an order of spins or orbitals brings, so the crystal may be unstable against one.", "The hull is built from a list of measured and predicted phases of these elements, in the same method. Most of those were relaxed by a learned potential and then loosely by DFT, which in a few left the potential's cell as it was.", "The formation energy is relative to fcc Ce, O₂ molecules and orthorhombic S₈.", "r²SCAN leaves the 4f electron of trivalent Ce at the Fermi level, which can make an insulator a metal. A partly filled 4f shell has several states in r²SCAN, and a calculation can end in one that is up to 0.1 eV per atom above the lowest.", "Beside the open 4f shell of trivalent Ce, Eu or Yb, the gap in r²SCAN usually opens at the 4f levels, and was 4 to 8 times too narrow in our tests on five oxides.", "r²SCAN can choose the wrong magnetic order, or give one to a crystal that really has none.", "The moment on Ce is the spin alone, without the orbital moment, which opposes the spin and is usually larger."], "caution": "Some of these results are doubtful; see the notes after them.", "values": {"formation_energy_eV_per_atom": -3.386, "energy_above_hull_meV_per_atom": 0, "cohesive_energy_eV_per_atom": 6.7, "band_gap_eV": 0.16, "gap_is_direct": false, "least_direct_gap_eV": 0.35, "density_g_per_cm3": 6.02, "volume_Å3_per_atom": 19.01, "magnetic_order": "ferromagnetic", "kind_of_order_is_decided_in_this_method": false, "net_moment_μB_per_formula_unit": 2.0, "dimensions_of_bonding": 3, "is_polar": false, "nearest_neighbours_Å": {"Ce–O": 2.39, "Ce–S": 3.01}, "neighbours": {"Ce": "4 O (3 at 2.39 and 1 at 2.40 Å) and 3 S at 3.01 Å", "O": "4 Ce (3 at 2.39 and 1 at 2.40 Å)", "S": "6 Ce at 3.01 Å"}, "shortest_distances_of_other_pairs_Å": {"Ce–Ce": 3.8}, "lowest_mixture_of_other_formulas": [{"formula": "Ce2O3", "space_group": "Ia-3", "share_of_atoms": 0.5, "formation_energy_eV_per_atom": -3.656, "structure_is_from": "the Materials Project"}, {"formula": "Ce2OS2", "space_group": "P2_1/c", "share_of_atoms": 0.5, "formation_energy_eV_per_atom": -2.913, "structure_is_from": "the Materials Project"}], "energy_above_that_mixture_meV_per_atom": -102}, "measured": ["Measured: density 6 g/cm³ (hexagonal, 298 K).", "Measured: density 6 g/cm³ (293 K).", "Measured: density 5990 kg/m³.", "Measured: formation enthalpy -430 kcal/mol (298 K).", "Measured: formation enthalpy -1696.6 kJ/mol, or -3.5168 eV/atom (hexagonal, 298 K)."], "structure": {"cell": {"a": 3.989, "c": 6.896}, "sites": [["Ce", "2d", "1/3", "2/3", 0.2811], ["O", "2d", "1/3", "2/3", 0.6284], ["S", "1a", 0, 0, 0]], "relaxed_in": "r²SCAN", "before_relaxation": {"source": "a calculated one from the Materials Project", "space_group": "P-3m1", "cell": {"a": 3.979, "c": 6.875}, "sites": [["Ce", "2d", "1/3", "2/3", 0.2798], ["O", "2d", "1/3", "2/3", 0.6267], ["S", "1a", 0, 0, 0]]}}, "notes_on_the_results": {"notes": ["Through its 4 O and 3 S, Ce shares edges with 12 Ce, and corners with 3 Ce.", "Learned potentials relaxed some other structures of this formula and put them higher, and DFT didn't calculate them. The nearest is in space group I4/mmm, and is estimated to lie about 90 meV per atom higher.", "The relaxed crystal is itself among the listed phases, one from the Materials Project, and the Materials Project or the COD lists a sample in its space group.", "The magnetic order is undecided, since no other order was obtained on this structure.", "The gap depends on the order: in r²SCAN and on the same k-points, another state, with opposed spins and no net moment, has a gap that is 0.20 eV wider.", "A distortion to a lower symmetry shifts atoms by up to 0.01 Å, which is averaged out in the structure that is given.", "The band gap is indirect, from Γ to M. Both edges of the gap belong to the majority spin. The least direct gap within one spin lies at M."]}, "run_times": {"relaxation_and_ground_state": ["r²SCAN single point, 14 runs: from 3 s (5 atoms, 243 k-points, light settings) to 7.0 min (10 atoms, 144 k-points, spin-polarised, light settings) on 4 vCPUs (AMD EPYC), summing to 25 min.", "r²SCAN single point, 2 runs (10 atoms, 288 k-points, spin-polarised): 2.9 to 4.4 min each on 16 vCPUs (AMD EPYC).", "r²SCAN relaxation, 5 runs (spin-polarised): from 39 s (5 atoms, 450 k-points, 6 steps) to 14 min (10 atoms, 288 k-points, 7 steps) on 16 vCPUs (AMD EPYC), summing to 24 min.", "r²SCAN relaxation, with its SCF unconverged, 3 runs (10 atoms, spin-polarised): from 36 s (120 k-points) to 2.2 min (288 k-points) on 16 vCPUs (AMD EPYC), summing to 3.6 min.", "r²SCAN single point with band energies (5 atoms, 384 k-points, bands at 342 k-points, spin-polarised): 1.7 min on 16 vCPUs (AMD EPYC).", "r²SCAN single point with band energies (5 atoms, 384 k-points, bands at 12 k-points, spin-polarised): 2.7 min on 4 vCPUs (AMD EPYC).", "Together these used 12 vCPU-hours."]}}